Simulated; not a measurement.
{"formula": "BaSiS3", "space_group": "C2/c", "property": "large polarons", "method": {"name": "r²SCAN+rVV10, by Fröhlich's model and Feynman's solution of it, from the band masses, the Born charges and the vibrations at Γ, with the response to a field in r²SCAN", "program": "dft", "known_error": "In our tests on six simple semiconductors and halides, the electrons' coupling lay within 20% of the value that follows from measurements in five (listed by Devreese, arXiv:cond-mat/0004497) and was half of it in CuCl (whose measured phonon we took from memory), and holes, edges of d or f bands and compounds of Pb, Bi or Po weren't tested."}, "notes": ["Masses are in electron masses, at the polar phonons' energy from each band edge, and α is the Fröhlich coupling. The model leaves out short-range forces, which can trap a carrier whatever its α.", "Here k is in the reciprocal vectors of the cell that is given.", "The remaining notes are on the crystal's structure and ground state.", "The gap in r²SCAN+rVV10 is typically 20 to 30% too narrow, by our tests."], "structure": {"cell": {"a": 15.601, "b": 8.994, "c": 13.532, "beta": 112.8}, "sites": [["Ba", "4c", 0.25, 0.25, 0], ["Ba", "8f", 0.0798, 0.2405, 0.5003], ["Si", "4e", 0, 0.6681, 0.25], ["Si", "8f", 0.1236, 0.039, 0.2515], ["S", "4e", 0, 0.1526, 0.25], ["S", "8f", 0.0492, 0.4372, 0.8977], ["S", "8f", 0.1185, 0.2025, 0.7504], ["S", "8f", 0.1281, 0.0932, 0.1041], ["S", "8f", 0.226, 0.0935, 0.3983]], "relaxed_in": "r²SCAN+rVV10", "starting_structure": "a calculated one from the Alexandria database"}, "values": {"electron_frohlich_coupling": 3.85, "electron_polaron_binding_meV": 113, "electron_polaron_mass_m_e": 4.4, "hole_frohlich_coupling": 3.5, "hole_polaron_binding_meV": 102, "hole_polaron_mass_m_e": 3.3, "mean_longitudinal_polar_phonon_meV": 28}, "ground_state": {"method": "r²SCAN+rVV10", "program": "dft", "energy_above_hull_meV_per_atom": 60, "magnetic_order": "none"}, "notes_on_the_results": {"notes": ["ε∞ is 4.01 and ε₀ is 7.97, and 1/ε∞ − 1/ε₀, as a mean over directions, is 0.124. The longitudinal polar modes that screen most lie between 13 and 76 meV. One mean stands for them only roughly.", "Electrons, at the zone-boundary point k = (1, 0, 0): the conductivity mass is 1.3, and α uses ⟨√m⟩² = 1.8. Summed over the polar modes, α is 3.85, and with a mean phonon of 28 meV the length √(ħ/2mω) is 8.8 Å. The polaron is bound by 113 meV, and its mass is 4.4. With the band's anisotropy, the coupling adds to the polaron's mass, to first order, as α = 5.10 would in a round band. By direction and band, the masses run from about 0.57 to 6.3 or more, so one mass stands for them only roughly.", "Holes, at a point near k = (0.17, 0, 0.22): the conductivity mass is 1.4, and α uses ⟨√m⟩² = 1.5. Summed over the polar modes, α is 3.50, and with a mean phonon of 28 meV the length √(ħ/2mω) is 9.7 Å. The polaron is bound by 102 meV, and its mass is 3.3.", "Each band within 0.12 eV of an edge is calculated out to 0.4 Å⁻¹ from it, and interpolated smoothly between the calculated directions. The conductivity mass is from the carriers' mean squared speed in those bands, by Boltzmann's weights. Their kT is set to two fifths of the phonons' energy, so that a parabolic band's current would be carried at that energy.", "For the coupling and the range of masses, a band is taken as a parabola in each direction, which understates α and the polaron's mass where it flattens further out. Where it doesn't reach the phonons' energy, the parabola is fitted where it comes nearest to that, and is rough. In the coupling, a split-off band counts by its Boltzmann factor at 300 K, or is left out if it's over 0.04 eV away and flat in some direction. A polaron's mass is the conductivity mass times the factor that Feynman's whole solution gives for the ellipsoid that best fits its band."]}, "run_times": {"this_property": ["r²SCAN+rVV10 finite-difference Γ-point phonons with their ground state (30 atoms, 15 k-points): 7.3 min on 16 vCPUs (Intel Xeon).", "r²SCAN DFPT permittivity and Born charges with their ground state (30 atoms, 15 k-points, further k-points of its own for the field's response): 40 s on 16 vCPUs (AMD EPYC).", "r²SCAN+rVV10 single point with band energies, 3 runs (30 atoms, 15 k-points): from 10 s (bands at 1 k-point) to 95 s (bands at 197 k-points) on 16 vCPUs (Intel Xeon), summing to 2.8 min.", "r²SCAN+rVV10 single point with band energies (30 atoms, 15 k-points, bands at 169 k-points): 1.9 min on 16 vCPUs (Intel Xeon).", "Together these used 3.4 vCPU-hours."]}}